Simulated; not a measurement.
{"formula": "BaSrMnTe3", "space_group": "Cmcm", "property": "altermagnetism and spin splitting", "method": {"name": "r²SCAN+rVV10", "program": "dft", "known_error": "Its classing of a given order agreed with a second analysis for all 137 antiferromagnets in our tests, so it is as sure as the calculated order and structure."}, "notes": ["In the calculated order, spins are opposed in all of the Mn–Mn pairs at 4.62 Å and in none at 6.24 Å. The real crystal's pattern can be another.", "The values leave out spin–orbit coupling.", "The remaining notes are on the crystal's structure and ground state.", "Without a U, the gap in r²SCAN+rVV10 of a compound with moments on an open d shell can be several times too narrow.", "With spin–orbit coupling a gap in r²SCAN+rVV10 is usually too narrow, so it needn't be nearer the real one than the gap without.", "r²SCAN+rVV10 can choose the wrong magnetic order, or give one to a crystal that really has none."], "caution": "The crystal's structure or ground state is in some doubt; see the notes after the results.", "structure": {"cell": {"a": 4.623, "b": 15.006, "c": 12.303}, "sites": [["Ba", "4c", 0, 0.2497, 0.25], ["Sr", "4a", 0, 0, 0], ["Mn", "4c", 0, 0.5342, 0.25], ["Te", "4c", 0, 0.9283, 0.25], ["Te", "8f", 0, 0.3557, 0.5755]], "relaxed_in": "r²SCAN+rVV10", "starting_structure": "a calculated one from the Open Quantum Materials Database"}, "values": {"is_altermagnet": false, "largest_spin_moment_within_a_sphere_μB": 4.31}, "ground_state": {"method": "r²SCAN+rVV10", "program": "dft", "energy_above_hull_meV_per_atom": 28, "magnetic_order": "antiferromagnetic"}, "notes_on_the_results": {"notes": ["It isn't an altermagnet, since a translation takes one spin's atoms to the other's, which makes the two spins' bands the same at every k-point. None of the orders that were searched is one.", "The remaining notes are on the crystal's structure and ground state.", "The ground state's band edges weren't searched for again with spin–orbit coupling, so its gap with that may be too wide."]}}